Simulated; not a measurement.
{"formula": "Zr2Co3Si4", "space_group": "Cmce", "property": "relaxed structure and formation energy", "method": {"name": "r²SCAN", "program": "dft", "known_error": "On alloys and other crystals with few anions or none in our tests, it missed measured formation enthalpies by 0.05 eV per atom and volumes by 1.5% on average. Its competing phases and elements may have used any of our builds. Put on one zero, their energies agreed within 0.13 meV per atom in nine of ten, but about one magnetic run in fifty ended in another state."}, "notes": ["A learned potential took the relaxation's first steps, and DFT finished it. No distortion of lower symmetry was looked for, except any that an order of spins or orbitals brings, so the crystal may be unstable against one.", "The hull is built from a list of measured and predicted phases of these elements, in the same method. Most of those were relaxed by a learned potential and then loosely by DFT, which in a few left the potential's cell as it was.", "In our tests the cohesive energies of 22 transition metals missed by 0.4 eV per atom on average, and a compound carries its elements' errors in proportion.", "The states at the Fermi level are averaged over about 0.1 eV.", "A label such as Co1 counts that element's sites, in the structure's order.", "The formation energy is relative to ω-Zr (lower in r²SCAN than its usual form), ferromagnetic fcc Co (lower in r²SCAN than its usual form) and diamond Si.", "Our list of phases has no other structure of this formula, so none was compared.", "r²SCAN puts the magnetic metals Cr, Fe and Co too low in energy beside many of their compounds, so one that has been made can seem unstable, most of all where that element is among its competing phases. In our tests, the formation energies of CoSb, Co₂P, Zr₂Co, HfCo₂, FeGe, FeSi and Cr₃Si lay about 0.1 to 0.2 eV per atom above measured ones, but those of Pt's alloys with Cr or Fe (CrPt₃, FePt, FePt₃ and Fe₃Pt) lay about as far below."], "structure": {"cell": {"a": 5.179, "b": 13.657, "c": 6.763}, "sites": [["Zr", "8f", 0, 0.1059, 0.4007], ["Co", "4a", 0, 0, 0], ["Co", "8e", 0.25, 0.2695, 0.25], ["Si", "8e", 0.25, 0.4374, 0.25], ["Si", "8f", 0, 0.1807, 0.0189]], "relaxed_in": "r²SCAN", "before_relaxation": {"source": "a calculated one from the Alexandria database", "space_group": "Cmce", "cell": {"a": 5.217, "b": 13.774, "c": 6.804}, "sites": [["Zr", "8f", 0, 0.1057, 0.4011], ["Co", "4a", 0, 0, 0], ["Co", "8e", 0.25, 0.2704, 0.25], ["Si", "8e", 0.25, 0.4382, 0.25], ["Si", "8f", 0, 0.1808, 0.0205]]}}, "values": {"formation_energy_eV_per_atom": -0.725, "energy_above_hull_meV_per_atom": 21, "cohesive_energy_eV_per_atom": 5.64, "band_gap_eV": 0.0, "states_at_fermi_level_per_eV_per_atom": 0.46, "unenhanced_sommerfeld_coefficient_mJ_per_K2_per_mol_of_atoms": 1.08, "density_g_per_cm3": 6.55, "volume_Å3_per_atom": 13.29, "magnetic_order": "none", "dimensions_of_bonding": 3, "is_polar": false, "nearest_neighbours_Å": {"Co–Si": 2.29, "Zr–Si": 2.76}, "neighbours": {"Zr": "8 Si at 2.76 to 3.02 Å, 7 Co at 2.78 to 3.19 Å and 3 Zr (1 at 3.19 and 2 at 3.30 Å)", "Co1": "6 Si (4 at 2.29 and 2 at 2.47 Å) and 6 Zr (4 at 3.04 and 2 at 3.07 Å) [icosahedron]", "Co2": "5 Si (1 at 2.29, 2 at 2.33 and 2 at 2.36 Å), 2 Co at 2.59 Å and 4 Zr (2 at 2.78 and 2 at 3.19 Å)", "Si1": "3 Co at 2.29 Å, 4 Si (2 at 2.59 and 2 at 2.75 Å) and 4 Zr (2 at 2.76 and 2 at 2.83 Å)", "Si2": "5 Co (2 at 2.33, 2 at 2.36 and 1 at 2.47 Å), 2 Si at 2.75 Å and 4 Zr (1 at 2.78, 2 at 2.84 and 1 at 3.02 Å)"}, "lowest_mixture_of_other_formulas": [{"formula": "ZrCo2Si2", "space_group": "I4/mmm", "share_of_atoms": 0.556, "formation_energy_eV_per_atom": -0.744, "structure_is_from": "the Materials Project"}, {"formula": "Zr2Co3Si5", "space_group": "Ibam", "share_of_atoms": 0.37, "formation_energy_eV_per_atom": -0.701, "structure_is_from": "Alexandria"}, {"formula": "ZrSi", "space_group": "Cmcm", "share_of_atoms": 0.074, "formation_energy_eV_per_atom": -0.98, "structure_is_from": "the Materials Project"}], "energy_above_that_mixture_meV_per_atom": 21}, "notes_on_the_results": {"notes": ["The relaxed crystal is itself among the listed phases, one built by analogy with a form of Zr₂Ni₃Si₄.", "No lower state came from starting with parallel or opposed spins."]}, "run_times": {"relaxation_and_ground_state": ["The learned potential PET-OMat, first guess at the structure, which DFT may not use (18 atoms): 7 s on 4 vCPUs (Intel Xeon).", "r²SCAN single point, 2 runs (18 atoms): 12 s (144 k-points, light settings) and 18 s (48 k-points, spin-polarised) on 4 vCPUs (AMD EPYC).", "r²SCAN single point, 14 runs: from 8 s (18 atoms, 144 k-points, spin-polarised, light settings) to 53 s (36 atoms, 72 k-points, spin-polarised, light settings) on 16 vCPUs (AMD EPYC), summing to 4.7 min.", "r²SCAN relaxation (18 atoms, 160 k-points, 6 steps): 12 s on 16 vCPUs (AMD EPYC).", "r²SCAN single point with band energies (18 atoms, 192 k-points, bands at 190 k-points): 19 s on 16 vCPUs (AMD EPYC).", "Together these used 86 vCPU-minutes."]}}